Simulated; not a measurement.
{"formula": "LaNiZn", "space_group": "C2/m", "property": "electric field gradients and quadrupole couplings", "method": {"name": "r²SCAN", "program": "our DFT code", "known_error": "In our tests on 74 crystals, 83 quadrupole couplings of various elements lay typically 10% from the measured ones, and within 25% four times in five, though small ones can be far off."}, "notes": ["The gradients are for atoms at rest. Vzz is the tensor's principal value of largest size. A coupling is the size of eQVzz/h, for the isotope's tabulated quadrupole moment Q (Stone, IAEA, INDC(NDS)-0833, 2021).", "The gradient at Ni is less sure than the known error says. In our repeats of gradients over 0.3 × 10²¹ V/m² that passed our other checks, our DFT code's and VASP's sizes differed by over a quarter at 17 of 48 sites of Ni and 12 of 44 of Ir, against 4% of all others."], "caution": "Some of these results are doubtful; see the notes after them.", "values": {"sites": {"La": {"Vzz_1e21_V_per_m2": -5.37, "asymmetry": 0.19, "Vzz_axis": "along b", "isotope": "139La", "quadrupole_coupling_size_MHz": 26.7, "highest_NQR_line_MHz": 5.71}, "Ni": {"Vzz_1e21_V_per_m2": 9.15, "asymmetry": 0.35, "isotope": "61Ni", "quadrupole_coupling_size_MHz": 35.9, "highest_NQR_line_MHz": 18.3}, "Zn": {"Vzz_1e21_V_per_m2": 5.56, "asymmetry": 0.77, "isotope": "67Zn", "quadrupole_coupling_size_MHz": 16.4, "highest_NQR_line_MHz": 4.51}}}, "structure": {"cell": {"a": 11.343, "b": 4.288, "c": 5.108, "beta": 100.26}, "sites": [["La", "4i", 0.1185, 0, 0.3105], ["Ni", "4i", 0.2085, 0, 0.8686], ["Zn", "4i", 0.3996, 0, 0.1917]], "relaxed_in": "r²SCAN", "starting_structure": "a calculated one from the Open Quantum Materials Database"}, "ground_state": {"method": "r²SCAN", "program": "our DFT code", "energy_above_hull_meV_per_atom": 0, "magnetic_order": "none"}, "notes_on_the_results": {"notes": ["At Ni and Zn, a coarser mesh of k-points may change the gradient by up to a quarter, or by 0.04 × 10²¹ V/m² where it is small."]}, "run_times": {"this_property": ["Our DFT code, r²SCAN single point with electric field gradients, 2 runs (6 atoms): 21 s (1,536 k-points) and 45 s (3,360 k-points) on 16 vCPUs (AMD EPYC)."]}}